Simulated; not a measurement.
{"film": "amorphous InGaZnO₄ (cooled at 3 K/ps)", "defect": "an oxygen vacancy", "method": "Plane-wave PAW DFT in VASP 6.6.1, with the potentials In_d, Ga_d_GW, Zn, O and H, at 450 eV, in a periodic amorphous cell of about 72 metal atoms, made self-consistent at the one k-point (¼, ¼, ¼). Each run begins with a rough one in PBEsol, which in a charged cell gives a BRMIX warning, as it starts from neutral atoms. Every run is a single point at a structure that r²SCAN relaxed in our DFT code, in a cell that a learned potential had quenched. A defect's structure is a minimum from a search about one site. It needn't be the lowest there, nor its charge the stable one. The cell has one defect for about 100 O, and a uniform background cancels any charge. Its O are matched to the perfect film's by the least movement, which also names any vacant site, and a distance from the defect is from the nearest of that site and its H. r²SCAN and LAK are meta-GGAs, and HSE06 is a screened hybrid. A quadrupole coupling, as NMR sees it, is C_Q = eQV_zz/h, where V_zz is the largest principal value in size of the electric field gradient at the nucleus, with the atoms at rest and no spin. η is that tensor's asymmetry, from 0 to 1, and near 1 the sign of C_Q means little. Q is 2.85783 for ²H, −25.58 for ¹⁷O, 772 for ¹¹⁵In, 107 for ⁷¹Ga and 122 for ⁶⁷Zn, in mb (Pyykkö, Mol. Phys. 116, 1328, 2018), the last good to 8%. The cores are frozen, so their polarisation is left out. The atoms described are any H, any hydroxyl's O, the nearest metal to any H on metal and, where electrons are trapped, the nearby metal or pair of metals whose spheres gain most s electrons in r²SCAN. Beside an H, those must also match the metals that hold the electrons in our DFT code. If that leaves no O or no metal, the most changed one is added, which is that within 4 Å whose 1s level the defect moves most, up or down. In, Ga and Zn count as bonded to O within 2.65, 2.35 and 2.5 Å, and to H within 2.45, 2.2 and 2.25, and H to O within 1.3.", "film's_making": "The film is modelled by 8 cubic, periodic and stoichiometric cells of 168 atoms, with no surface and no hydrogen of their own. A learned potential cooled each from a melt, at 3 K/ps from 1,900 to 700 K, at no pressure. r²SCAN relaxed the cells to zero pressure, though a cube keeps a shear stress of about 1 GPa, and aged them: it put a vacancy (neutral, and +2) or a proton at each O, or a hydride beside each metal atom, relaxed, undid that and relaxed again, and kept any form that was over 0.04 eV lower with no O–O or metal–metal bond. A wider search can still find lower ones. A sputtered or ALD film isn't made so, and its structure may differ.", "known_errors": "Against PySCF's r²SCAN with all electrons in 11 small molecules, the gradients at In, Ga and Zn were on average 10 to 12% too small with the usual potentials, and 2 to 4% with semicore ones, which free the next s and p shells. With either they were about 4% too small at O, and 3% too large at H. In four cells of amorphous InGaZnO₄, semicore potentials raised In's by 10%, Ga's by 9% and Zn's by 4%. No value here is corrected for that. In five defects' cells with the usual potentials, a cutoff of 600 eV or four k-points moved an element's in r²SCAN by under 1% on average. No larger cell was tried, and no second code has repeated a film.", "lab_check": "Against seven measured couplings of Zn, Ga and O in crystalline oxides and hydroxides, r²SCAN's median miss was 20%, which misses our bar of 15%, LAK's 20% and HSE06's 18%. r²SCAN's were 20 to 26% too small at three Ga, 43% at the one Zn, and up to 17% too large at three O. With semicore potentials, which we tried afterwards, its median miss was 18%. We found none at In or H, or in a film.", "series": "Quadrupole couplings: oxygen vacancies in amorphous InGaZnO₄ (cooled at 3 K/ps)", "cell": {"name": "cell 5, site 91", "atoms_with_no_defect": "In24 Ga24 Zn24 O96", "side_Å": 12.88, "film's_density_g/cm³": 5.88}, "charge": "+2", "metals_about_the_vacant_site_in_the_perfect_film": "InGaZn", "atoms_within_4_Å_of_the_defect_or_described_below,_by_their_numbers_in_this_cell,_xyz_in_Å": "the vacant site: 0.00 0.00 0.00; Zn 49: 0.59 1.11 1.92; O 145: -0.46 2.43 1.06; Zn 57: 0.87 -1.91 1.90; O 159: -1.01 -2.62 0.74; O 166: -2.40 -0.09 1.66; O 123: 0.12 -0.36 2.96; Ga 42: 2.12 -1.59 -1.47; Ga 33: -2.52 -1.58 0.60; O 147: 0.47 -2.13 -2.21; O 105: 2.36 0.15 -2.07; O 82: 1.70 -2.69 0.04; In 12: -0.49 3.05 -0.94; O 141: -2.36 1.98 -0.99; O 125: -2.93 -1.36 -1.17; Zn 53: -2.95 1.57 0.86; Zn 59: -2.73 0.27 -2.13; O 138: 2.31 2.61 -0.81; O 139: 2.49 1.59 2.18; Ga 37: -0.30 -1.25 -3.60; O 84: 3.84 -0.41 -0.04; O 104: -0.03 2.61 -2.86; In 11: -0.09 -3.78 -0.99; O 144: -1.50 0.12 -3.61; Ga 43: 3.63 1.23 -0.94", "nuclei": [{"nucleus": "¹⁷O of atom 139", "is": "the most changed O within 4 Å", "neighbours_(and_how_many_O_each_metal_has)": "Ga at 1.92 Å (5 O), Zn at 1.97 Å (3 O), In at 2.30 Å (5 O), In at 2.37 Å (6 O)", "from_the_defect_Å": 3.67, "in_the_perfect_film": "Ga at 1.85 Å (5 O), Zn at 1.92 Å (4 O), In at 2.22 Å (6 O)", "moved_from_there_Å": 0.25, "in_the_perfect_film_in_r²SCAN": {"C_Q_MHz": 3.71, "η": 0.4}, "C_Q_MHz": {"r²SCAN": 2.23, "LAK": 2.2, "HSE06": 2.25}, "η": {"r²SCAN": 0.52, "LAK": 0.54, "HSE06": 0.56}}, {"nucleus": "⁶⁷Zn of atom 49", "is": "the most changed metal within 4 Å", "neighbours": "O at 1.87, 1.89 and 1.97 Å; nearest metal Ga at 2.95 Å", "from_the_defect_Å": 2.3, "in_the_perfect_film": "O at 1.92, 1.93, 2.02 and 2.06 Å; nearest metal Zn at 2.85 Å", "moved_from_there_Å": 0.27, "in_the_perfect_film_in_r²SCAN": {"C_Q_MHz": 24.7, "η": 0.35}, "C_Q_MHz": {"r²SCAN": 54.8, "LAK": 55.7, "HSE06": 55.1}, "η": {"r²SCAN": 0.34, "LAK": 0.33, "HSE06": 0.37}}], "other_atoms_within_4_Å": {"columns": "the atom (and its neighbours), its distance from the defect in Å, C_Q in MHz in the perfect film in r²SCAN, the same here in r²SCAN, LAK and HSE06, and η here in r²SCAN", "rows": ["O 145 (InGaZn, was InGaZn2) 2.69 -2.14 4.59 4.42 4.73 0.55", "Zn 57 (5 O) 2.83 -15.4 11.8 12.2 11.9 0.84", "O 159 (InGa2Zn) 2.90 -3.90 -2.73 -2.54 -2.89 0.90", "O 166 (InGaZn, was In2GaZn) 2.92 -2.16 5.60 5.20 5.82 0.36", "O 123 (InZn3) 2.98 -2.96 -2.95 -2.87 -3.04 0.61", "Ga 42 (4 O) 3.03 27.4 24.5 24.5 25.3 0.88", "Ga 33 (4 O) 3.03 12.3 11.0 10.9 11.3 0.71", "O 147 (InGa2) 3.10 5.17 5.18 4.76 5.44 0.34", "O 105 (Ga2Zn) 3.15 -4.55 -4.80 -4.59 -4.94 0.60", "O 82 (In2GaZn) 3.18 3.03 -2.40 -2.31 -2.47 0.59", "In 12 (4 O, was 5 O) 3.23 -299 -329 -324 -348 0.57", "O 141 (InZn3) 3.24 2.56 -2.21 -1.96 -2.38 0.85", "O 125 (GaZn2, was InGaZn2) 3.43 -2.34 4.74 4.37 4.93 0.18", "Zn 53 (4 O, was 5 O) 3.45 -17.9 17.8 18.3 18.5 0.04", "Zn 59 (4 O) 3.47 -17.1 22.0 22.4 22.5 0.55", "O 138 (InGaZn, was In2GaZn) 3.58 2.42 3.65 3.43 3.78 0.25", "Ga 37 (4 O) 3.82 -17.2 -16.1 -16.1 -17.0 0.65", "O 84 (InGa2) 3.86 3.13 3.99 3.77 4.16 0.80", "O 104 (InGaZn) 3.87 4.63 5.65 5.36 5.83 0.89", "In 11 (6 O) 3.91 173 202 198 214 0.77", "O 144 (GaZn2) 3.91 4.36 4.05 3.78 4.20 0.31", "Ga 43 (5 O) 3.95 11.0 -12.1 -12.2 -12.4 0.65"]}, "run_times": ["r²SCAN ground state, with core levels and field gradients, in VASP, 2 runs (167 to 168 atoms): 688 to 863 s each on 16 vCPUs (AMD EPYC).", "LAK ground state, with core levels and field gradients, in VASP (167 atoms): 890 s on 16 vCPUs (Intel Xeon).", "HSE06 ground state, with core levels and field gradients, in VASP (167 atoms): 3,267 s on 16 vCPUs (AMD EPYC)."]}